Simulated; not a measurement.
{"formula": "OsI2F2", "space_group": "Cmmm", "property": "Bader charges", "method": {"name": "r²SCAN+rVV10, with Bader's analysis of the density", "program": "our DFT code", "known_error": "In our tests on over 100 crystals, our DFT code's and VASP's mean charges of an element differed by 0.01 e in the median, and by about 0.3 e at most, in perchlorates, where our DFT code's match a calculation with all the electrons."}, "notes": ["A Bader charge is not an oxidation state: in a salt it's usually smaller, and in an alloy it also counts how the atoms share the space.", "Our own script averages the atoms' charges, and gives any maximum of the density on a bond between two like atoms of a non-metal or metalloid to those atoms.", "The values leave out spin–orbit coupling.", "The remaining notes are on the crystal's structure and ground state.", "Without a U, the gap in r²SCAN+rVV10 of a compound with moments on an open d shell can be several times too narrow.", "The magnetic orders were compared without spin–orbit coupling, which is strong on Os, and can change which is lowest.", "r²SCAN+rVV10 can choose the wrong magnetic order, or give one to a crystal that really has none."], "caution": "The crystal's structure or ground state is in some doubt; see the notes after the results.", "values": {"mean_charges_e": {"Os": 1.25, "I": 0.02, "F": -0.65}, "mean_basin_volumes_Å3": {"Os": 15.7, "I": 35.2, "F": 15.3}}, "structure": {"cell": {"a": 7.823, "b": 7.543, "c": 3.955}, "sites": [["Os", "2a", 0, 0, 0], ["I", "4j", 0, 0.2401, 0.5], ["F", "4g", 0.2441, 0, 0]], "relaxed_in": "r²SCAN+rVV10", "starting_structure": "a calculated one from the Open Quantum Materials Database"}, "ground_state": {"method": "r²SCAN+rVV10", "program": "our DFT code", "energy_above_hull_meV_per_atom": 0, "magnetic_order": "antiferromagnetic"}, "notes_on_the_results": {"notes": ["The remaining notes are on the crystal's structure and ground state.", "A non-collinear magnetic order, of which none was calculated, is likely to be lower.", "By the formula's charges, its Os has four 5d electrons, and in an octahedron spin–orbit coupling usually leaves such an ion with no moment (J = 0). So the real crystal may well have no moments on Os, and no order of them. In our tests K₂OsBr₆ and Ba₂YIrO₆ kept their moments even with the coupling, though both are really non-magnetic (Warzanowski et al., doi:10.1103/PhysRevB.108.125120, 2023; and Hammerath et al., arXiv:1707.06027, 2017)."]}, "run_times": {"this_property": ["Our DFT code, r²SCAN+rVV10 single point with Bader charges (10 atoms, 150 k-points, spin-polarised): 15 s on 16 vCPUs (Intel Xeon)."]}}